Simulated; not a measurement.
{"formula": "Sc2MgAl", "space_group": "P4/mmm", "property": "orbital make-up of the electronic states", "method": {"name": "r²SCAN, with Löwdin's projections of the states", "program": "our DFT code", "known_error": "In our tests on 61 crystals, our DFT code and VASP agreed within 0.05 eV on a centre and 1 point on a share nine times in ten, but another choice of orbitals often changes a share by 10 to 60% of itself, and typically moves a centre by 0.1 eV, or by 0.3 for an early metal's d and 0.7 for a metal's p."}, "notes": ["Our DFT code projects the states on free atoms' orbitals, made orthogonal by Löwdin's method, and our own script averages over energy, so counts and shares are approximate.", "A shell's centre is the mean energy of the middle 80% of its filled states, over all its element's atoms, and its marks are the means around their 10% and 90% points. Its count includes its share of the bonds, so a formally empty shell has one too.", "Energies are from the Fermi level, and states are counted down to −17 eV. A shell may have gaps between its marks, so its centre is a mean and needn't be a level. Weight in a distant band can pull a mark far out, and the centre too.", "Densities of states are of both spins, and are converged to about 5%, except beside narrow peaks and in dips. Those at the Fermi level are averaged over about 0.1 eV, so beside a steep edge they take in its tail.", "The rest of the states lies in shells that aren't named, such as most elements' outer s, or in no orbital, as between the atoms. Most metals' empty p shells aren't projected on, so their neighbours' counts and shares take in part of that weight.", "The d shell of Sc is wide enough to take in part of the neighbours' states, so its weight in the filled states and at the Fermi level can be too high."], "structure": {"cell": {"a": 3.463, "c": 7.031}, "sites": [["Sc", "2g", 0, 0, 0.2636], ["Mg", "1c", 0.5, 0.5, 0], ["Al", "1d", 0.5, 0.5, 0.5]], "relaxed_in": "r²SCAN", "starting_structure": "a calculated one from the Alexandria database"}, "values": {"filled_shells": {"Sc 3d": {"electrons_per_atom": 2.0, "centre_eV": -1.31, "lower_mark_eV": -3.6, "upper_mark_eV": -0.2}, "Al 3p": {"electrons_per_atom": 2.7, "centre_eV": -2.31, "lower_mark_eV": -5.0, "upper_mark_eV": -0.7}}, "states_at_the_fermi_level_per_eV_per_atom": 0.58, "mean_states_per_eV_per_atom_in_ranges_from_the_fermi_level": {"−1.5 to 0 eV": 0.7, "−0.3 to 0 eV": 0.66, "0 to 0.3 eV": 0.69, "0 to 1.5 eV": 1.0}, "shares_at_the_fermi_level_percent": {"Sc 3d": 75, "Al 3p": 8, "the rest": 17}, "states_at_the_fermi_level_per_eV_per_atom_of_its_element": {"Sc 3d": 0.86, "Al 3p": 0.18}}, "ground_state": {"method": "r²SCAN", "program": "our DFT code", "energy_above_hull_meV_per_atom": 27, "magnetic_order": "none"}, "notes_on_the_results": {"notes": ["Within 1.5 eV of the Fermi level the density of states, per eV and atom and averaged over about 0.1 eV, is highest (1.72) at +1.30 eV. Within 1.5 eV of the Fermi level it is lowest (0.53) at +0.35 eV.", "The remaining notes are on the crystal's structure and ground state.", "The crystal lies 27 meV per atom above another structure of this formula, one from the Materials Project in space group Fm-3m."]}, "run_times": {"this_property": ["Our DFT code, r²SCAN single point with density of states (4 atoms, 500 k-points, 3,610-point k-mesh for the density of states): 22 s on 4 vCPUs (Intel Xeon)."]}}